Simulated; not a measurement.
{"formula": "TiCoSb", "space_group": "F-43m", "property": "relaxed structure and ground state", "method": {"name": "PBE0", "program": "dft", "in_general": "The crystal is relaxed with density functional theory in a plane-wave PAW code, using PBE0, a hybrid functional with a quarter of exact exchange, with spin. DFT starts from a learned potential's guess (PET-MAD or PET-OMat) where that lies near the starting structure, and from the starting structure too where the guess goes far. A few collinear magnetic orders are tried wherever a moment survives, and the relaxation keeps the starting symmetry unless such an order lowers it. All this is at 0 K, for perfectly ordered crystals, without zero-point energy, spin–orbit coupling, a Hubbard U or long-range dispersion forces. Here r²SCAN relaxes each crystal first and searches its magnetic orders. PBE0 then relaxes it again on a coarser k-mesh, and its energy is corrected to the usual mesh by the change that r²SCAN shows between the two. In HSE06, where we tested it, that leaves an error of about 2 meV per atom in an insulator, and up to 20 in a metal. Where both functionals give a crystal no moments and a gap of over 0.15 eV, and r²SCAN shows that the coarser mesh displaces its structure, that is corrected in the same way.", "caveats": ["The hcp Co that was compared keeps the crystal's symmetry. In our tests in HSE06, a state of its d orbitals with lower symmetry lay up to 0.11 eV per atom below that, though still above fcc Co."]}, "notes": ["The hcp Co that was compared keeps the crystal's symmetry. In our tests in HSE06, a state of its d orbitals with lower symmetry lay up to 0.11 eV per atom below that, though still above fcc Co."], "values": {"volume_Å3_per_atom": 16.37, "density_g_per_cm3": 7.73, "band_gap_eV": 2.13, "least_direct_gap_eV": 3.15, "magnetic_order": "none"}, "structure": {"cell": {"a": 5.814}, "sites": [["Ti", "4a", 0, 0, 0], ["Co", "4c", 0.25, 0.25, 0.25], ["Sb", "4b", 0.5, 0.5, 0.5]], "relaxed_in": "PBE0", "starting_structure": "a calculated one from the Materials Project", "before_relaxation": {"space_group": "F-43m", "cell": {"a": 5.857}, "sites": [["Ti", "4a", 0, 0, 0], ["Co", "4c", 0.25, 0.25, 0.25], ["Sb", "4b", 0.5, 0.5, 0.5]]}}, "notes_on_the_results": {"notes": ["Relaxed TiCoSb: space group F-43m, 3 atoms in the primitive cell, 16.37 Å³ per atom, 7.73 g/cm³", "Neighbours: Ti has 4 Co at 2.52 Å and 6 Sb at 2.91 Å. Co has 4 Ti at 2.52 Å and 4 Sb at 2.52 Å. Sb has 4 Co at 2.52 Å and 6 Ti at 2.91 Å.", "Formation energy: −0.574 eV per atom, from ω-Ti (space group P6/mmm; PBE0 puts this form 12 meV per atom lower than hcp Ti), ferromagnetic fcc Co (space group Fm-3m; PBE0 puts this form 130 meV per atom lower than hcp Co) and rhombohedral Sb (space group R-3m).", "Magnetism: no moments. A start with high spins in PBE0 ends with moments of up to 0.49 μB, but only 0.4 meV per atom lower, which is too little to rank them. So the state without moments is given.", "r²SCAN had relaxed the crystal to 16.71 Å³ per atom.", "Band gap (PBE0): 2.13 eV, indirect, from Γ to X. The least direct gap is 3.15 eV, at a point near k = (0.21, 0.21, 0). On this structure r²SCAN's gap is 1.23 eV, and its least direct gap is 1.98 eV. Here k is in the reciprocal axes of the conventional cell."]}, "run_times": {"this_calculation": ["r²SCAN single point, 8 runs (3 atoms): from 4 s (9×9×9 k-mesh) to 6 s (1,024 k-points, spin-polarised) on 4 vCPUs, summing to 39 s.", "r²SCAN relaxation (3 atoms, 6×6×6 k-mesh, 4 steps): 5 s on 4 vCPUs (AMD EPYC 9R45).", "PBE0 single point, 2 runs (3 atoms, 5×5×5 k-mesh): 10 s (spin-polarised) and 30 s on 16 vCPUs.", "PBE0 single point (3 atoms, 5×5×5 k-mesh, spin-polarised): 45 s on 16 vCPUs (Intel Xeon).", "PBE0 relaxation, 3 runs (3 atoms, 5×5×5 k-mesh, 4 steps): from 20 s to 43 s (spin-polarised) on 16 vCPUs (AMD EPYC), summing to 85 s.", "r²SCAN single point with band energies, 2 runs (3 atoms, 6×6×6 k-mesh): 3 s (bands at 15 k-points) and 4 s (bands at 45 k-points) on 4 vCPUs (AMD EPYC).", "PBE0 single point with band energies (3 atoms, 7×7×7 k-mesh, bands at 5 k-points): 16 s on 16 vCPUs (AMD EPYC).", "Together these used 53 vCPU-minutes."]}}